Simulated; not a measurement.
{"material": "amorphous Ti₀.₆Sc₀.₄O₁.₃₁N₀.₃₃ on Si", "family": "amorphous insulators on silicon, germanium and other cubic channels", "design": {"channel": "Si", "host": "Ti", "guest": "Sc", "share": 0.4, "nitrogen": 0.2}, "what": "band alignment of amorphous Ti₀.₆Sc₀.₄O₁.₃₁N₀.₃₃ and Si(001), as the mean of 10 stacks", "method": "A stack is periodic, with two abrupt interfaces on Si(001), and has no native oxide, interlayer, hydrogen or fixed charge. The insulator has just enough extra anions to take the electrons of the faces' cut bonds. The insulator was melted and quenched between the faces by the learned potential PET-MAD, with every mass set to 25 u, under restraints that keep the channel whole, its back bonds free of anions, the anions apart and the film unpolarised. Then r²SCAN relaxed it for up to about eight steps at one k-point, with the channel's inner planes held, and lined up the two sides by the potentials at their atoms. The insulator's edges are medians over 6 cells of the glass alone, which PET-MAD quenched and r²SCAN relaxed. They are from PBE0 with 1/ε∞ of exact exchange, in one snapshot of PET-MAD's zero-point and 300 K vibrations. The channel's edges are HSE06's at r²SCAN's lattice, with the valence edge raised as spin–orbit coupling raises r²SCAN's. The code is our DFT code, but for the channel's lattice and spin–orbit shift and the glass's ε∞, which are VASP's. The optical permittivity is from r²SCAN in VASP.", "check_against_measurements": {"summary": "This method failed its check, against internal photoemission from one group on 12 channels and photoemission from seven groups on silicon. Between channels, a change in the insulator's conduction edge over the channel's valence edge was 0.68 eV off (root mean square), where 0.5 was allowed and predicting no change gives 0.70. A change of insulator was 0.69 eV off for electrons, against 0.64, and 0.87 for holes, against 0.92. Without silica, both were about twice as far off as predicting no change. Against internal photoemission, the conduction edges of insulators other than silica lay 0.5 eV too low on silicon, on average, and 0.5 eV too high on germanium. Barriers for holes were 0.7 eV too high on average, and Al₂O₃'s and HfO₂'s on silicon 0.9 to 2.3 eV too high. Nine of the alloy channels weren't compared, SiGe among them. The channel's gap, which the barrier for electrons subtracts, is unchecked, as are the density, the permittivity and the bonds.", "properties": {}}, "caveats": ["The potential feels no long-range field, and it sets where the ions near the interface end up, and so the interface's dipole. Melting eight pairs again in r²SCAN moved their mean barriers by up to 0.7 eV, and the standard errors leave that out.", "A stack has a gap if r²SCAN gives it over 0.3 eV at its one k-point. The others are averaged in, and the mean is unsound if they are the majority.", "By our own rule, a cell is partly crystallised if its cations' strongest Bragg peak is over half a perfect crystal's. Glassy ones have 0.15 to 0.4 of it, and some lie between.", "The hybrid's gaps of these glasses can miss those of real films by about 2 eV either way. Silica's is 9.9 eV against a measured 8.9 (Afanas'ev and Stesmans, 2000)."], "against_photoemission": "This very pair wasn't compared. In the check's TiO₂ on Si, the barrier for holes is 1.13 eV above one group's measured value. Nitrogen moves the valence edge, and this design may miss by another amount.", "percent_of_stacks_with_a_gap": 50.0, "channel_gap_ev": 1.117, "values": {"electron_barrier_ev": 0.065, "hole_barrier_ev": 2.613, "insulator_gap_ev": 3.796, "density_g_cm3": 3.736, "optical_permittivity": 5.469}, "standard_errors_of_sampling": {"electron_barrier_ev": 0.085, "hole_barrier_ev": 0.132, "insulator_gap_ev": 0.141, "density_g_cm3": 0.034, "optical_permittivity": 0.08}, "standard_deviation_between_stacks_ev": 0.233, "with_the_glass_edges_from": {"r2scan": {"electron_barrier_ev": -0.467, "hole_barrier_ev": 2.12}, "hse06": {"electron_barrier_ev": 0.019, "hole_barrier_ev": 2.605}, "dielectric_dependent_pbe0_at_rest": {"electron_barrier_ev": 0.157, "hole_barrier_ev": 2.685}}, "partly_crystallised_but_counted_with_the_rest": {"stacks": "0 of 10", "cells_of_the_glass": "0 of 6"}, "definitions": "The barrier for holes is the channel's valence edge less the insulator's, and that for electrons is the insulator's conduction edge less the channel's. By our own rule, the glass's valence edge passes over one filled level for every 20 anions, which in oxides usually puts it 0.2 to 0.7 eV under the highest, and with nitrogen can put it further. Its conduction edge passes over up to as many empty levels that are spread over fewer than ten atoms.", "run_times": ["r²SCAN and HSE06 on the channel's crystal in our DFT code (8 atoms): 26 s on 16 vCPUs (Intel Xeon).", "melt, quench and vibrations of the glass with PET-MAD, 6 runs (106 atoms): 2,267 to 3,290 s each on 4 vCPUs (AMD EPYC).", "r²SCAN relaxation of the glass in our DFT code, 6 runs (106 atoms): 126 to 557 s each on 16 vCPUs (AMD EPYC, Intel Xeon).", "levels of the glass in our DFT code, once with HSE06 and twice with dielectric-dependent PBE0, 6 runs (106 atoms): 236 to 696 s each on 16 vCPUs (AMD EPYC, Intel Xeon).", "melt and quench of the insulator on the channel with PET-MAD, 10 runs (221 atoms): 490 to 2,471 s each on 16 vCPUs (AMD EPYC, Intel Xeon).", "r²SCAN relaxation of the stack in our DFT code, 10 runs (221 atoms): 109 to 397 s each on 16 vCPUs (AMD EPYC, Intel Xeon)."]}